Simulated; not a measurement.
{"formula": "Sr3MgPtO6", "space_group": "R-3c", "property": "effective masses", "method": {"name": "r²SCAN without spin–orbit coupling or phonons, as the bare bands' conductivity masses, averaged over each edge's carriers at 300 K", "program": "The DFT code and BoltzTraP2 26.3.1"}, "notes": ["A carrier's mass is the harmonic mean over directions.", "The distance to the next band is the least at one k-point, among the states within 0.1 eV of the edge.", "Spin–orbit coupling on its heavy atoms can change the masses markedly.", "Coordinates of k are in the reciprocal axes of the conventional cell.", "The remaining notes are on the crystal's structure and ground state.", "In our tests on compounds of Rh, Ir, Pd, Pt or Au with oxygen or a halogen, the gap in r²SCAN was typically 30 to 50% narrower than HSE06's, which may itself be too wide."], "caution": "Some of these results are doubtful; see the notes after them.", "structure": {"cell": {"a": 9.636, "c": 11.113}, "sites": [["Sr", "18e", 0.3654, 0, 0.25], ["Mg", "6a", 0, 0, 0.25], ["Pt", "6b", 0, 0, 0], ["O", "36f", 0.0212, 0.1724, 0.3841]], "relaxed_in": "r²SCAN", "starting_structure": "a measured one from the Crystallography Open Database"}, "values": {"electron_mass_mₑ": 8.0, "electron_masses_by_direction_mₑ": {"in the ab plane": 8.9, "along c": 6.7}, "electron_density_of_states_mass_mₑ": 20, "effective_density_of_conduction_states_at_300_K_per_cm3": 2.3e+21, "conduction_bottom_at": "near k = (0.46, 0, 0.25)", "distance_to_the_next_conduction_band_eV": 0.0, "hole_mass_mₑ": 2.5, "hole_masses_by_direction_mₑ": {"in the ab plane": 4.3, "along c": 1.4}, "hole_density_of_states_mass_mₑ": 3.6, "effective_density_of_valence_states_at_300_K_per_cm3": 1.7e+20, "valence_top_at": "Γ", "distance_to_the_next_valence_band_eV": 0.1}, "ground_state": {"method": "r²SCAN", "program": "dft", "energy_above_hull_meV_per_atom": 0, "magnetic_order": "none"}, "notes_on_the_results": {"notes": ["With spin–orbit coupling the conduction bottom is at Γ, so the electrons' masses may differ from these.", "With spin–orbit coupling the valence top is at the zone-boundary point k = (0.5, 0.5, 0), so the holes' masses may differ from these."], "on_the_method": {"known_error": "We have no test on bands as narrow as its electrons', whose masses depend strongly on the functional, and whose real carriers often hop as small polarons."}}, "run_times": {"this_property": ["r²SCAN single point with band energies, 2 runs (22 atoms, 32 k-points): 17 s (bands at 1 k-point) and 31 s (bands at 28 k-points) on 4 vCPUs (Intel Xeon).", "r²SCAN single point with band energies (22 atoms, 32 k-points, bands at 172 k-points): 17 s on 16 vCPUs (AMD EPYC).", "r²SCAN single point with band energies, 3 runs (22 atoms, 32 k-points): from 5 s (bands at 264 k-points) to 7 s (bands at 320 k-points) on one H100 GPU, summing to 19 s.", "BoltzTraP2, band interpolation and Boltzmann transport (22 atoms, 10 bands, 432 irreducible k-points): 5 s on 4 vCPUs (Intel Xeon).", "Together these used 8.1 vCPU-minutes and 19 s of an H100."]}}